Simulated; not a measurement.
{"title": "Selective deposition: a molecule's loss from a full layer of SiMe₃(NHSiMe₃) [hexamethyldisilazane] on bare TiN(100), by heat", "notation": "A star marks what is bound to the surface. Where an atom or a bond is called the face's, it may be the layer's.", "scope": "Only a few sorts of loss were searched, and “the by-product” is whatever leaves the layer. The molecule's going back as it came isn't among them. What a scission leaves on the metal wasn't followed further.", "series": [{"series": "Selective deposition: a molecule's loss from a layer of SiMe₃(NHSiMe₃) [hexamethyldisilazane] on each surface, by heat", "what_changes": "the surface"}, {"series": "Selective deposition: a molecule's loss from a layer of each inhibitor on bare TiN(100), by heat", "what_changes": "the inhibitor"}], "method": {"slab": "The slab was cut from the bulk crystal, with 4 atomic layers. The lowest 2 are held at the bulk's places. Its pattern was then repeated in a wider cell. It carries a layer of Si₂C₆H₁₈N from SiMe₃(NHSiMe₃), held by N–Ti bonds (SiMe₃(NHSiMe₃) → Si₂C₆H₁₈N* + ½ H₂), with 3 in the cell, or 1.7 per nm². Learned potentials proposed that packing, and it's full by our own criterion. For each sort of loss up to three molecules were tried, from the half that the potential finds better held (or the nearest pairs, for a disulfide), and the easiest is given. A weaker one may go sooner, and the last ones later. For this record DFT relaxed all but the 80 held atoms of the slab's 241 (Ti₈₀Si₆C₁₈H₅₄N₈₃), in a periodic cell of 13.36 by 13.36 Å at 90° (1.78 nm²) that is 27.5 Å high.", "dft": "Plane-wave PAW DFT, with a cutoff of 510 eV (around which the plane waves fade out), a 2×2 mesh of k-points shifted from Γ by 0.5 and 0.5 of a step, Gaussian smearing of 0.2 eV and a dipole correction. Structures were converged on r²SCAN+rVV10's own forces, to 0.03 eV/Å unless a doubt says otherwise, by our optimiser, in which a learned potential only chooses the next point. Each energy is then a single point with a search for lower electronic states, magnetic ones included. The values in optB88-vdW, rev-vdW-DF2 and RPBE are such single points on r²SCAN+rVV10's structures, and not those methods' own minima or saddles. RPBE has no dispersion term, so can put a state that dispersion binds, as it does a large adsorbed molecule, far too high.", "search_for_reactions": "The sorts of reaction were chosen by rule, from the molecule's groups and the face's sites. Each was searched with the potential PET-MAD (PET-MAD-S 1.6, learned from r²SCAN without spin), with D3(BJ) added, from many conformers at a few sites of each kind, by climbing from half-made bonds and by driving them. DFT followed the likeliest paths of the likeliest sorts, going by their tops and by how firmly their products are held. A product is its own path's, and a lower one may lie at another site. A saddle has a negative curvature in DFT, and was followed down on both sides. No barrier was searched for between the layer and a path's own start. A lower path, or another reaction altogether, may exist.", "warnings": "The optimiser's points go through the program's interface for dynamics, which can warn of a trajectory's energy whenever the search jumps to an unrelated structure. A real change of electronic state at a given structure shows against its single point, and is then listed as a doubt.", "states": "All of these are r²SCAN+rVV10's, unless a key names another method. An atom's number is its place in the cell, and a bonded neighbour is any atom within about 1.3 times the sum of the covalent radii, which at a saddle can be a mere contact. Energies count from the surface before the step, with any arriving gas far away. An imaginary wavenumber is from DFT's curvature along a direction that the optimiser's model gave, so its size is a lower limit. The dipole is the whole cell's, and is positive where its positive end is on top. Positions are those of the molecule and the atoms that hold it, with the vacuum along +z."}, "known_errors": ["This method's transition states missed our check against measurements: r²SCAN+rVV10 put 18 of 19, mostly of small molecules on silicon and metals, lower against the gas than experiments do, and was off by 0.38 eV on average (76% of their mean size, or 3.7 decades in a rate at 250 °C), and rev-vdW-DF2 by 0.30 eV (59%). A second check judged r²SCAN+rVV10's mean errors by pass marks that we fixed beforehand. Its measurements are mostly of small molecules, and its desorptions mostly of weakly bound ones, near 200 K. The 55 free-energy barriers to desorption from metals were 22% off, mostly too high, which passes, but is no better than guessing one value for all (rev-vdW-DF2 was 30% off, mostly too low, and misses). Without Au and Ag r²SCAN+rVV10's error is 32%, which would miss. The 31 on bare oxides and graphite were 18% off, which passes (rev-vdW-DF2 was 29% off, and misses). The 20 prefactors of desorption were 1.5 decades off, mostly too high, which only just passes, but is no better than guessing one value for all. The 16 free-energy barriers to a first reaction on metals were 26% off, mostly too low, which misses (rev-vdW-DF2 was 26% off, mostly too low, and misses). The 14 free-energy barriers to a layer's decomposition on metals were 51% off, mostly too high, which misses, and is no better than guessing one value for all (rev-vdW-DF2 was 50% off, and misses). The worst was four times too high, in a perfect layer that left its fragments no free site, and 3 more layers gave no value. The 10 chances that a precursor reacts at a collision were 4.2 decades off, too high in 8, which misses, and is no better than guessing one value for all (rev-vdW-DF2 was 4.0 decades off, too high in 8, and misses). About half of those references are our estimates from the dose that saturates a face, whereas the calculation is for its best site. The 12 chances that H₂ or CH₄ reacts at a collision with a metal were 1.6 decades off, too high in 12, which passes (rev-vdW-DF2 was 1.0 decades off, too high in 10, and passes). The 43 full layers' densities were 27% off, which misses. On metals the outcome was right for 42 of 43 molecules that react on heating, and 18 of 27 that leave whole, which misses. Another 5 of its slowest cases hadn't ended. No rate was checked for a precursor of Mo, Ru or Hf, on a native oxide, or for any precursor on a layer.", "Outside the rates, energies are electronic ones, extrapolated to no smearing, with no zero-point, thermal or entropy terms and no spin–orbit coupling. They hold for this slab and coverage, and the slab's size wasn't varied for this case.", "The layer is one small, perfect patch, and its neighbours' rearranging adds noise to every energy. A molecule beside a gap, a step or an earlier loss may go much sooner. One that has made further bonds to the face or to its neighbours, which this layer leaves out, may go much later.", "These are calculated steps on ideal slabs, and no forecast of whether or where a film grows, even where the methods agree. A rule that we built on such steps called 22 of 50 published cases of selective deposition rightly (44%), where always saying “no selectivity” gets 25."], "doubts": ["Only the scission of one of each molecule's Si–C bonds was searched. Its other bonds may part far sooner.", "Some of these results are doubtful; see the notes after them."], "reactions": [{"sort": "Si–C scission", "equation": "C₆H₁₈NSi₂* → CH₃* + C₅H₁₅NSi₂*", "reacting_bonds": {"where_the_path's_search_began": "with the C brought to a Ti atom bonded to five N, for the second molecule that was tried", "bonds_to_break": ["Si188–C193"], "pairs_that_the_search_drew_together": ["C193–Ti140"]}, "outcome": "One saddle was found on the path.", "doubts": ["Some of these results are doubtful; see the notes after them."], "values": [{"quantity": "energy of the highest saddle, from the surface before it", "eV": {"r²SCAN+rVV10": 1.55, "optB88-vdW": 1.63, "rev-vdW-DF2": 1.56, "RPBE": 2.08}, "agreement": "The slab's 3 methods with dispersion agree on the sign, and span 0.08 eV, or 5% of r²SCAN+rVV10's value. RPBE, without dispersion, has the same sign as r²SCAN+rVV10."}, {"quantity": "reaction energy with all the products on the surface, from the surface before it", "eV": {"r²SCAN+rVV10": 0.81, "optB88-vdW": 0.92, "rev-vdW-DF2": 0.9, "RPBE": 1.38}, "agreement": "The slab's 3 methods with dispersion agree on the sign, and span 0.11 eV, or 14% of r²SCAN+rVV10's value. RPBE, without dispersion, has the same sign as r²SCAN+rVV10."}], "states": [{"state": "the path's start", "is": "a minimum", "energy_eV": 0.34, "lengths_Å": {"Si188–C193": 1.89, "C193–Ti140": 2.9}, "other_bonds_since_the_reactants": "Ti139–C193 parted"}, {"state": "the saddle", "is": "a saddle", "energy_eV": 1.55, "lengths_Å": {"Si188–C193": 2.01, "C193–Ti140": 2.46}, "imaginary_wavenumber_per_cm": 165, "bonded_neighbours_Å": {"Ti140": "N120 2.05, N158 2.09, N146 2.12, N142 2.13, N145 2.16, H196 2.12, C193 2.46", "Si188": "N205 1.82, N145 2.18, C197 1.91, C189 1.93, C193 2.01", "C193": "H194 1.09, H195 1.09, H196 1.11, Si188 2.01, Ti140 2.46"}, "bader_charges_e": {"Ti140": 1.87, "Si188": 2.94, "C193": -0.68}, "work_function_eV": 3.16, "dipole_e_Å": -0.66, "other_bonds_since_the_reactants": "Ti140–H196 and N145–Si188 formed, and Ti139–C193 parted"}, {"state": "the path's end", "is": "a minimum", "energy_eV": 0.81, "lengths_Å": {"Si188–C193": 3.27, "C193–Ti140": 2.23}, "bonded_neighbours_Å": {"Ti140": "N158 2.04, N142 2.12, N146 2.13, N120 2.22, N145 2.23, C193 2.23", "Si188": "N205 1.70, N145 1.80, C189 1.87, C197 1.89, Ti127 2.74", "C193": "H195 1.09, H194 1.09, H196 1.11, Ti140 2.23"}, "bader_charges_e": {"Ti140": 1.93, "Si188": 3.04, "C193": -0.38}, "work_function_eV": 3.16, "dipole_e_Å": -0.66, "other_bonds_since_the_reactants": "Ti127–Si188 and N145–Si188 formed, and Ti139–C193 parted"}], "positions_Å": {"the saddle": "N120 10.69 5.33 10.24; Ti140 10.69 5.38 12.29; N142 8.66 6.02 12.34; N145 10.03 3.34 12.56; N146 12.69 4.68 12.33; N158 11.35 7.36 12.35; Si188 9.87 3.30 14.73; C189 11.01 3.01 16.26; C193 10.64 5.16 14.74; H194 11.72 5.26 14.65; H195 10.42 5.40 15.79; H196 10.15 6.01 14.24; C197 8.13 3.97 15.11; N205 9.46 1.54 14.48", "the path's end": "N120 10.68 5.33 10.27; Ti127 9.32 1.20 12.46; Ti140 10.69 5.48 12.48; N142 8.65 6.02 12.30; N145 10.03 3.36 12.73; N146 12.67 4.70 12.37; N158 11.38 7.39 12.29; Si188 9.69 3.02 14.47; C189 11.06 3.44 15.67; C193 10.38 6.22 14.56; H194 11.35 6.36 15.03; H195 9.76 5.67 15.26; H196 9.94 7.24 14.53; C197 8.10 3.94 14.95; N205 9.38 1.35 14.47"}, "notes_on_the_results": {"doubts": ["Its top has no imaginary vibration among the atoms that were moved, so it's very flat, or needs more of the face to move.", "At the saddle none of the step's own bonds is clearly forming or breaking: each is either well beyond a bond's length or little changed by the unstable mode, in which Si188 moves most. So it's either a very loose saddle or that of another motion on the way, such as a group's turning. Values that rest on it are this path's, and a better path may lie lower."]}}], "rates": {"about": "Rates are by transition-state theory, from each named method's energies on r²SCAN+rVV10's structures, with a value for each temperature. The spread is the range of the methods' logarithms. rev-vdW-DF2 and optB88-vdW are close kin, so their agreement shows little. Gases are ideal, with their translation, rigid rotation, symmetry number and spin. Estimated vibrations come from a rule of ours, which turns a gas's rigid motions into soft vibrations and is fitted to calculated ones, so their prefactors are only typical ones. On 919 calculated states, most of them outside that fit, it misses the free energy's thermal part by 12% on average (about 13-fold in a rate at 280 °C), and by far more with bulky ligands, so it's shifted to match a like calculated state where there is one. “At once” marks a constant over kT/h, about 10¹³ s⁻¹, where this theory fails and no spread is given. A reaction's rate is how fast an unreacted site is converted for good, if that were its only reaction. A product can fall back until its by-product leaves, or until a further step uses it up, which is assumed to take a second. Only the time that a site spends unreacted is counted, so a rate can exceed that step's. Tunnelling, other conformers and a weakly bound molecule's free gliding are left out, so the spread isn't the whole error. These are single steps on an ideal face, and not rates of growth.", "celsius": [150, 250, 350, 450], "reactions": [{"equation": "C₆H₁₈NSi₂* → CH₃* + C₅H₁₅NSi₂*", "note": "By r²SCAN+rVV10 at 150 °C its product mostly falls back, so its rate rests on the assumed further step, and would be higher if that is quicker, as when its parts move apart on the metal or one of them desorbs.", "vibrations": "estimated", "over_its_transition_state": {"log10_prefactor_per_second_at_250_C": 13.5, "arrhenius_activation_energy_eV_at_250_C": {"r²SCAN+rVV10": 1.6, "rev-vdW-DF2": 1.6, "optB88-vdW": 1.68}, "log10_rate_constant_per_second": {"r²SCAN+rVV10": [-5.6, -1.9, 0.5, 2.3], "rev-vdW-DF2": [-5.6, -2.0, 0.5, 2.3], "optB88-vdW": [-6.5, -2.7, -0.1, 1.8], "spread": [0.9, 0.8, 0.6, 0.5]}}, "log10_reverse_rate_constant_per_second": {"r²SCAN+rVV10": [4.1, 5.9, 7.1, 8.0], "rev-vdW-DF2": [5.1, 6.7, 7.8, 8.6], "optB88-vdW": [4.5, 6.2, 7.4, 8.2], "spread": [1.0, 0.8, 0.7, 0.6]}, "log10_rate_of_first_reaching_its_product_per_site_per_second": {"r²SCAN+rVV10": [-5.6, -1.9, 0.5, 2.3], "rev-vdW-DF2": [-5.6, -2.0, 0.5, 2.3], "optB88-vdW": [-6.5, -2.7, -0.1, 1.8], "spread": [0.9, 0.8, 0.6, 0.5]}, "log10_rate_per_site_per_second": {"r²SCAN+rVV10": [-9.7, -7.8, -6.6, -5.7], "rev-vdW-DF2": [-10.7, -8.7, -7.3, -6.3], "optB88-vdW": [-11.0, -8.9, -7.5, -6.4], "spread": [1.3, 1.1, 0.9, 0.7]}}]}, "notes_on_the_results": {"doubts": ["In C₆H₁₈NSi₂* → CH₃* + C₅H₁₅NSi₂* nothing was followed to the gas. Its products lie where the path ended, which may be far above their lowest places. So the molecule may decompose nearly as fast as it crosses that top."]}, "run_times": ["r²SCAN+rVV10 relaxation, with the learned potential PET-MAD choosing the steps (241 atoms): 268 s on 16 vCPUs (AMD EPYC).", "r²SCAN+rVV10 single point, with a search for lower electronic states, 4 runs (241 atoms): 1,385 to 1,515 s each on 16 vCPUs (AMD EPYC, Intel Xeon).", "search for the step's paths with the learned potential PET-MAD and D3(BJ) (241 atoms): 8,661 s on 32 vCPUs (AMD EPYC).", "r²SCAN+rVV10 search for saddles and their ends in the DFT code, with the learned potential PET-MAD choosing the steps (241 atoms): 5,498 s on 16 vCPUs (Intel Xeon).", "rev-vdW-DF2 single point, with a search for lower electronic states (241 atoms): 392 s on 16 vCPUs (AMD EPYC).", "optB88-vdW single point, with a search for lower electronic states (241 atoms): 435 s on 16 vCPUs (AMD EPYC).", "RPBE single point, with a search for lower electronic states (241 atoms): 444 s on 16 vCPUs (AMD EPYC).", "rev-vdW-DF2 single points on 2 structures in the DFT code, with a search for lower electronic states (241 atoms): 651 s on 16 vCPUs (AMD EPYC).", "optB88-vdW single points on 2 structures in the DFT code, with a search for lower electronic states (241 atoms): 2,636 s on 16 vCPUs (Intel Xeon).", "RPBE single points on 2 structures in the DFT code, with a search for lower electronic states (241 atoms): 2,453 s on 16 vCPUs (Intel Xeon).", "r²SCAN+rVV10 force constants by finite differences in the DFT code, 2 runs (241 atoms): 3,024 to 3,075 s each on 16 vCPUs (AMD EPYC)."]}